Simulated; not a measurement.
{"formula": "LaCuHf2N4", "space_group": "Cmcm", "property": "point defect", "of": {"defect": "N vacancy", "site": ["N", "4c", 0, 0.4417, 0.25]}, "method": {"name": "DD-RSH-CAM supercell at one k-point, with the atoms held where r²SCAN left them after a search in PBEsol, and corrected for its size", "program": "VASP 6.6.1, with our DFT code for the band gap and the permittivities, and pydefect 0.10.1 for the correction", "known_error": "Seven anion vacancies' levels were 0.2 eV from measured ones on average."}, "notes": ["A shallow level's depth isn't the hybrid's own, since the model takes its mass and permittivity from the study in r²SCAN."], "caution": "Some of these results are doubtful; see the notes after them.", "values": {"host_band_gap_eV": 1.02, "stable_charges": [2, 1, 0], "further_charges_may_be_stable": true, "transition_levels": [{"charges": "+2/+1", "above_valence_band_eV": 0.25, "below_conduction_band_eV": 0.77}, {"charges": "+1/0", "above_valence_band_eV": 1.02, "below_conduction_band_eV": 0.0, "kind": "shallow donor"}]}, "structure": {"cell": {"a": 3.302, "b": 10.955, "c": 11.208}, "sites": [["La", "4c", 0, 0.1028, 0.25], ["Cu", "4c", 0, 0.8375, 0.25], ["Hf", "8f", 0, 0.3657, 0.0556], ["N", "4a", 0, 0, 0], ["N", "4c", 0, 0.4417, 0.25], ["N", "8f", 0, 0.2634, 0.6051]], "relaxed_in": "r²SCAN", "starting_structure": "a calculated one from the Alexandria database"}, "ground_state": {"method": "r²SCAN", "program": "our DFT code", "energy_above_hull_meV_per_atom": 38, "magnetic_order": "none"}, "notes_on_the_results": {"notes": ["Those differ slightly, which adds to the error of any difference between the runs, and can by itself fail a check.", "Charges from +3 to +1 were calculated, in a supercell of 80 atoms whose images lie 9.9 Å apart. There, at one mean-value k-point, away from Γ, VASP relaxed eight defect structures with PBEsol, and then, with r²SCAN, the best at each charge that the defect held. A relaxation stops, often at its first step in the second functional, once it is predicted to gain under 4 meV more in the first or 8 meV in the second, and that gain is counted. One that runs out of steps may have up to 50 meV left. The size correction (after Kumagai and Oba) uses a static permittivity of 37 to 90 by axis, from our DFT code's perturbation theory with r²SCAN. That functional gives this crystal a direct gap of only 0.50 eV, so the permittivity is a rough one, from a coarse k-mesh that avoids the points of high symmetry. Of three sites it is on the one that is lowest at a charge of +3, by 0.56 and 1.18 eV in PBEsol. Its other charges were started only there, and on another site its levels may differ.", "VASP then ran DD-RSH-CAM on two of the defect's structures and on the perfect cell, with the atoms held. Those are the states that were stable in r²SCAN or might become so, and the hybrid hasn't tested any other charge. The valence-band top is the perfect cell's highest level, moved by r²SCAN's step from its k-point to the true top, and the gap of 1.0 eV is DD-RSH-CAM's by our DFT code. These values leave out spin–orbit coupling, which hardly changes the ground state's gap. DD-RSH-CAM's share of exact exchange falls from 100% at short range to 9% at long range, which is the inverse of the crystal's electronic permittivity, and is half way between at 0.3 Å. Where a band edge is made of d levels whose shell isn't full, DD-RSH-CAM's gap can be far too wide: by 1 to 3 eV in the monoxides from MnO to NiO (Liu et al., 2020, J. Phys.: Condens. Matter 32, 015502). In our tests it is 0.7 eV too wide in TiO₂, whose shell is empty, and in LiCoO₂, whose cobalt has no moment, it is 6.5 eV where HSE06 gives 4.2. In our tests DD-RSH-CAM gives Cu₂O its measured gap, but makes those of CuCl, CuBr and CuI 0.5 to 0.8 eV too wide.", "As the Fermi level rises through the gap, the defect's charge goes from +2 to +1, then 0. (+2/+1) lies 0.25 eV above the valence-band top and 0.77 eV below the conduction-band bottom. (+1/0) is shallow: no supercell had that charge, and a hydrogen-like model with a calculated band mass of 0.78 free-electron masses binds it by under 0.01 eV. No negative state was found to be stable in the gap.", "Counting from the valence-band top, the study from r²SCAN's energies, in HSE06's gap of 1.0 eV, has (+1/0) shallow, under 0.01 eV from the conduction-band bottom by a hydrogen-like model.", "At a charge of +2, with one unpaired electron, its 2 nearest Cu (at first 2.01 Å away) move about 0.2 Å inwards, its 2 nearest Hf (at first 2.33 Å away) move about 0.2 Å outwards, and its 2 nearest La (at first 2.42 Å away) move about 0.1 Å outwards. At a charge of +1, its 2 nearest Cu (at first 2.01 Å away) move about 0.4 Å inwards, its 2 nearest Hf (at first 2.33 Å away) move about 0.15 Å outwards, and its 2 nearest La (at first 2.42 Å away) move about 0.05 Å outwards.", "No run was made at a charge of 0, so a deeper state there isn't ruled out. No run was made at a negative charge, since the search stops where PBEsol shows no level of the defect's own for more electrons, so such a state isn't ruled out. That near the valence-band top, and at so high a charge, (+2/+1) may not lie in the gap at all, given the error of the correction for the cell's size.", "The remaining notes are on the crystal's structure and ground state.", "In r²SCAN, a gap as narrow as this crystal's is often half the real one, or less."]}, "run_times": {"this_property": ["Our DFT code, r²SCAN DFPT permittivity and Born charges with their ground state (16 atoms, 192 k-points, further k-points of its own for the field's response): 90 s on 16 vCPUs (AMD EPYC).", "Our DFT code, RPA@r²SCAN dielectric matrix at one q-point with its ground state (16 atoms, 5 k-points, 846 empty bands, 150 eV screening cutoff): 39 s on 16 vCPUs (Intel Xeon).", "Our DFT code, DD-RSH-CAM single point (16 atoms, 96 k-points): 5.4 min on 16 vCPUs (Intel Xeon).", "Our DFT code, DD-RSH-CAM's screened stand-in single point with band energies (16 atoms, 96 k-points, bands at 2 k-points): 3.8 min on 16 vCPUs (Intel Xeon).", "Our DFT code, r²SCAN single point (16 atoms, 48 k-points): 12 s on 4 vCPUs (AMD EPYC).", "Our DFT code, HSE06 single point with band energies (16 atoms, 96 k-points, bands at 2 k-points): 3.9 min on 16 vCPUs (AMD EPYC).", "Our DFT code, r²SCAN single point with band energies (16 atoms, 96 k-points, bands at 4 k-points): 17 s on 4 vCPUs (AMD EPYC).", "Our DFT code, r²SCAN DFPT permittivity and Born charges with their ground state (16 atoms, 40 k-points): 3.6 min on 16 vCPUs (AMD EPYC).", "Our DFT code, r²SCAN DFPT Γ-point phonons with their ground state (16 atoms, 40 k-points): 23 min on 16 vCPUs (AMD EPYC).", "pydefect, finite-size charge corrections, 13 runs: 2 to 3 s each on 4 vCPUs, summing to 31 s.", "Its runs, timed or not, include those on the perfect crystal, and the semilocal search for the defect's structures."]}}